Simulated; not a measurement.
{"formula": "K3AlAs2", "space_group": "P-1", "property": "point defect", "of": {"defect": "interstitial As"}, "method": {"name": "HSE06 supercell at one k-point, with the atoms held where r²SCAN+rVV10 left them after a search in PBEsol, and corrected for its size", "program": "VASP 6.6.1, with our DFT code for the band gap and the permittivities, and pydefect 0.10.1 for the correction", "known_error": "This sort of defect wasn't checked systematically, but donors' levels deeper than 0.1 eV were 0.3 eV from measured ones on average, and anion vacancies' 0.5 eV; it binds localised holes less deeply than our study in r²SCAN, by up to 2 eV in the widest gaps."}, "notes": ["Charges from +1 to −3 were calculated, in a supercell of 96 atoms whose images lie 12.6 Å apart. There, at one mean-value k-point, away from Γ, VASP relaxed 16 defect structures with PBEsol, and then, with r²SCAN+rVV10, the best at each charge that the defect held. A relaxation stops, often at its first step in the second functional, once it is predicted to gain under 4 meV more in the first or 8 meV in the second, and that gain is counted. One that runs out of steps may have up to 50 meV left. The size correction (after Kumagai and Oba) uses a static permittivity of 9.0 to 13.5 by axis.", "Each charge's spin was chosen at a k-point that splits degenerate levels, and in PBEsol unless another came close there, so a higher one may be the true one. Only its likeliest places were calculated, so a lower one may have been missed. Only the nearest neighbours are listed, so longer bonds may be left out."], "caution": "Some of these results are doubtful; see the notes after them.", "structure": {"cell": {"a": 8.983, "b": 12.05, "c": 15.443, "alpha": 96.96, "beta": 106.77, "gamma": 108}, "sites": [["K", "2i", 0.0122, 0.2611, 0.317], ["K", "2i", 0.0182, 0.101, 0.6941], ["K", "2i", 0.0698, 0.3923, 0.5897], ["K", "2i", 0.1531, 0.5812, 0.9757], ["K", "2i", 0.1701, 0.0747, 0.1562], ["K", "2i", 0.2157, 0.5809, 0.257], ["K", "2i", 0.3061, 0.8743, 0.9796], ["K", "2i", 0.3323, 0.7443, 0.6179], ["K", "2i", 0.3847, 0.3994, 0.8519], ["K", "2i", 0.3994, 0.8793, 0.4155], ["K", "2i", 0.4198, 0.0698, 0.7543], ["K", "2i", 0.4643, 0.4178, 0.3086], ["Al", "2i", 0.0867, 0.2318, 0.9468], ["Al", "2i", 0.1683, 0.1109, 0.5098], ["Al", "2i", 0.4173, 0.3559, 0.5088], ["Al", "2i", 0.4287, 0.2815, 0.0771], ["As", "2i", 0.1337, 0.9061, 0.54], ["As", "2i", 0.172, 0.7942, 0.1586], ["As", "2i", 0.2269, 0.373, 0.0948], ["As", "2i", 0.2775, 0.1284, 0.9315], ["As", "2i", 0.2852, 0.5112, 0.4614], ["As", "2i", 0.3023, 0.6635, 0.8147], ["As", "2i", 0.3071, 0.1582, 0.3916], ["As", "2i", 0.3661, 0.2797, 0.646]], "relaxed_in": "r²SCAN+rVV10", "starting_structure": "a measured one from the Crystallography Open Database"}, "values": {"host_band_gap_eV": 1.16, "stable_charges": [0, -1], "further_charges_may_be_stable": true, "transition_levels": [{"charges": "0/-1", "above_valence_band_eV": 0.38, "below_conduction_band_eV": 0.78}]}, "ground_state": {"method": "r²SCAN+rVV10", "program": "our DFT code", "energy_above_hull_meV_per_atom": 0, "magnetic_order": "none"}, "notes_on_the_results": {"notes": ["VASP then ran HSE06 on three of the defect's structures and on the perfect cell, with the atoms held. Those are the states that were stable in r²SCAN or might become so, and the hybrid hasn't tested any other charge. The valence-band top is the perfect cell's highest level, moved by r²SCAN's step from its k-point to the true top, and the gap of 1.2 eV is HSE06's by our DFT code.", "As the Fermi level rises through the gap, the defect's charge goes from 0 to −1. (0/−1) lies 0.38 eV above the valence-band top and 0.78 eV below the conduction-band bottom. No positive state was found to be stable in the gap (but no starting structure put a second hole into the first one's distortion).", "Counting from the valence-band top, the study from r²SCAN+rVV10's energies, in the same gap, has (0/−1) at 0.62 eV. That study's energy at a charge of 0 isn't plain r²SCAN's, whose self-interaction tends to spread a carrier. The trapped hole's energy is taken from its orbital, as calculated in the same structure without that carrier.", "At a charge of −1, it has 1 Al at 2.41 Å, 1 As at 2.57 Å and 4 K at 3.18 to 3.29 Å. At a charge of 0, with one unpaired electron and 73% of the atoms' spin on two As, it has 1 As at 2.43 Å and 1 Al at 2.46 Å.", "With self-interaction taken out, the study in r²SCAN traps a hole 0.62 eV from the valence-band top, at a charge of 0. Methods can differ by half an eV or more on such a carrier, even on one structure.", "Another form of this crystal is 3 meV per atom lower, so this one may be unstable to a distortion that this supercell can't hold.", "The remaining notes are on the crystal's structure and ground state.", "At its size, the gap in r²SCAN+rVV10 is typically 20 to 40% too narrow, by our tests, and can be under half the real one."]}, "run_times": {"this_property": ["Our DFT code, r²SCAN single point, 2 runs (48 atoms): 19 s (8 k-points) and 29 s (30 k-points) on 16 vCPUs.", "Our DFT code, r²SCAN single point with band energies, 3 runs (48 atoms, 18 k-points): from 20 s (bands at 7 k-points) to 2.4 min (bands at 94 k-points) on 16 vCPUs, summing to 3.6 min.", "Our DFT code, HSE06 single point (48 atoms, 4 k-points): 14 min on 32 vCPUs (Intel Xeon).", "Our DFT code, r²SCAN DFPT Γ-point phonons, permittivity and Born charges with their ground state (48 atoms, 18 k-points, further k-points of its own for the field's response): 93 min on 16 vCPUs (Intel Xeon).", "pydefect, finite-size charge corrections, 24 runs: 2 to 4 s each on 4 vCPUs (AMD EPYC), summing to 66 s.", "Its runs, timed or not, include those on the perfect crystal, and the semilocal search for the defect's structures."]}}